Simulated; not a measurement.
{"formula": "InGaMo2O8", "space_group": "P-3m1", "property": "Bader charges", "method": {"name": "r²SCAN+U (U = 2.7 eV on Mo), with Bader's analysis of the density", "program": "our DFT code", "known_error": "In our tests on over 100 crystals, our DFT code's and VASP's mean charges of an element differed by 0.01 e in the median, and by about 0.3 e at most, in perchlorates, where our DFT code's match a calculation with all the electrons."}, "notes": ["Sites are numbered by element in the order of the structure's list, and are given only where an element's atoms differ by 0.05 e or more.", "A Bader charge is not an oxidation state: in a salt it's usually smaller, and in an alloy it also counts how the atoms share the space.", "Our own script averages the atoms' charges, and gives any maximum of the density on a bond between two like atoms of a non-metal or metalloid to those atoms.", "The remaining notes are on the crystal's structure and ground state.", "In our tests on oxides, the gap in r²SCAN with a U missed measured ones by 0.5 eV on average, and was about as often too wide as too narrow."], "structure": {"cell": {"a": 5.658, "c": 7.205}, "sites": [["In", "1a", 0, 0, 0], ["Ga", "1b", 0, 0, 0.5], ["Mo", "2d", "1/3", "2/3", 0.2634], ["O", "2d", "1/3", "2/3", 0.0245], ["O", "6i", 0.1603, 0.8397, 0.3389]], "relaxed_in": "r²SCAN+U (U = 2.7 eV on Mo)", "starting_structure": "a calculated one from the Open Quantum Materials Database"}, "values": {"mean_charges_e": {"In": 0.94, "Ga": 2.13, "Mo": 2.78, "O": -1.08}, "charges_of_unlike_sites_e": {"O1": -0.96, "O2": -1.12}, "mean_basin_volumes_Å3": {"In": 26.1, "Ga": 6.7, "Mo": 11.3, "O": 17.2}}, "ground_state": {"method": "r²SCAN+U", "program": "our DFT code", "energy_above_hull_meV_per_atom": 178, "magnetic_order": "none"}, "notes_on_the_results": {"notes": ["The basins leave out 3% of the cell, where the density is under 0.001 electrons per bohr³."]}, "run_times": {"this_property": ["Our DFT code, r²SCAN+U single point with Bader charges (12 atoms, 240 k-points): 22 s on 4 vCPUs (AMD EPYC)."]}}